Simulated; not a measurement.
{"material": "amorphous As₂₀Sb₁₁Te₆₉", "family": "selector and phase-change alloys", "design": {"base": "Te", "second": "Sb", "second_percent": 11, "third": "As", "third_percent": 20, "fourth": null, "fourth_percent": 0}, "nominal_atomic_percent": {"As": 20.0, "Sb": 11.0, "Te": 69.0}, "method": "One cell of this glass, which learned potentials quenched from the melt and DFT then relaxed. One cell's values scatter about the glass's. The melts were cooled under a load, which was chosen to bring six trial glasses near their measured densities. So fast a quench leaves more disorder than a real glass has, and the composition may really crystallise or unmix. VASP then calculated the cells in r²SCAN+rVV10 at one k-point, without spin. A cell counts as relaxed if no force is over 0.15 eV/Å. A learned potential proposes how the ions follow a strain or a field, and directions in which it slides are pinned. That can leave one cell's modulus a fifth too high. The moduli are Voigt's averages, an upper bound. Neighbours are counted within 0.4 Å of the sum of their covalent radii but not across four-membered rings, and their means are over the atoms. The mean bond length averages each kind of bond's median. The formation energy is from the elements' crystals and molecules, whose runs had their own cutoff and k-meshes, with no correction. The electrons' responses are plain r²SCAN's. The spectrum is of independent electrons on a finer mesh, with the empty bands raised by HSE06's shift. Tauc's line is fitted where α is 100,000 to 400,000 per cm. The index is at 1550 nm, from that spectrum alone. The index leaves out the defects' absorption, below the Tauc gap or under 0.25 eV in r²SCAN. A nearly gapless cell's index can be a fifth from the others'.", "check_against_measurements": {"summary": "Against measurements on chalcogenide films and glasses, this method's mean error, and its root-mean-square error in a change, were: density 3% low and 4% (32 cases, and 1 with no value); Young's modulus 14% low and 20% (32 cases); index 7% high and 11% (18 cases); dielectric constant κ 4% high and 24% (8 cases, and 2 with no value); Tauc gap 22% low and 29% (27 cases). Over amorphous materials of all sorts, they were 1% high and 2% for 50 bond lengths, and 1% high and 13% for 53 coordination numbers. Between like materials the Tauc gap did no better than predicting no change. There were too few cases to judge dielectric constant κ. No formation energy or thermal conductivity was compared.", "properties": {"density": {"bar": "met", "least_change_taken_as_resolved": "10%"}, "Young's modulus": {"bar": "missed, with an error in a change of 20%, against a bar of 13% and 44% for predicting no change", "least_change_taken_as_resolved": "22%"}, "refractive index": {"bar": "missed, with an error in a change of 11%, against a bar of 3.5% and 22% for predicting no change", "least_change_taken_as_resolved": "13%"}, "mean bond length": {"bar": "missed, with an error in a change of 2.7% among films, against a bar of 2% and 22% for predicting no change", "least_change_taken_as_resolved": "4%"}, "mean coordination number": {"bar": "missed, with an error in a change of 13% (15% among films), against a bar of 10% and 69% for predicting no change", "least_change_taken_as_resolved": "17%"}}, "failed": {"Tauc gap, between like materials": "an error in a change of 29%, against a bar of 9% and 24% for predicting no change"}}, "atoms_in_the_cell": {"As": 21, "Sb": 11, "Te": 71}, "density_g_per_cm3": 5.586, "youngs_modulus_gpa": 18.936, "mean_coordination": 2.485, "mean_bond_length_angstrom": 2.763, "formation_energy_ev_per_atom": 0.092, "bulk_modulus_gpa": 16.495, "shear_modulus_gpa": 7.235, "failures": [], "structure_from_the_learned_potential": {"cubic_cell_side_angstrom": 15.032, "positions_angstrom": {"As": [[10.196, 12.661, 2.852], [10.19, 9.474, 8.568], [11.346, 7.903, 10.087], [1.678, 6.932, 6.335], [8.013, 9.679, 9.725], [13.449, 3.572, 13.366], [14.234, 1.476, 5.789], [4.623, 2.548, 9.325], [3.156, 10.432, 6.52], [1.018, 3.547, 8.429], [11.914, 1.646, 13.668], [7.624, 7.279, 10.068], [4.368, 8.764, 5.157], [2.555, 0.874, 6.551], [3.381, 4.443, 8.305], [9.575, 2.31, 14.301], [9.584, 6.988, 11.535], [0.556, 0.679, 14.533], [10.8, 13.948, 0.716], [1.24, 2.906, 6.063], [12.701, 11.672, 5.977]], "Sb": [[4.144, 3.586, 11.796], [5.438, 5.084, 6.257], [11.681, 4.367, 7.369], [9.809, 9.124, 0.116], [4.243, 2.0, 3.114], [3.266, 13.729, 14.45], [11.692, 13.057, 11.51], [4.804, 5.201, 1.454], [11.842, 8.413, 5.522], [12.415, 13.669, 7.747], [12.577, 6.799, 1.859]], "Te": [[10.109, 4.417, 11.008], [13.399, 9.619, 7.582], [0.812, 3.6, 2.086], [3.996, 10.206, 10.361], [13.187, 10.837, 2.63], [13.195, 2.035, 8.129], [1.038, 7.818, 0.284], [14.797, 9.096, 11.374], [8.062, 13.859, 3.935], [8.444, 1.951, 7.5], [14.397, 13.414, 13.924], [9.383, 14.191, 6.354], [2.474, 0.978, 9.338], [1.585, 13.474, 12.094], [14.662, 6.909, 13.082], [0.201, 1.97, 12.254], [6.213, 13.743, 9.732], [6.347, 7.473, 2.462], [11.314, 0.921, 11.186], [3.938, 13.196, 4.174], [1.55, 11.806, 0.67], [9.406, 4.662, 0.67], [3.411, 6.64, 14.478], [3.144, 4.997, 3.682], [3.451, 5.975, 10.4], [5.415, 13.951, 6.658], [8.885, 10.475, 12.064], [11.501, 6.027, 14.388], [11.959, 4.293, 3.039], [5.46, 12.234, 13.52], [14.91, 6.033, 8.083], [2.455, 9.687, 12.564], [8.159, 11.103, 1.308], [9.789, 7.228, 7.102], [10.246, 10.829, 5.576], [11.738, 9.854, 11.835], [12.896, 4.619, 10.969], [12.418, 10.284, 15.023], [7.069, 6.142, 13.874], [5.915, 7.876, 11.964], [9.986, 12.796, 9.287], [13.991, 12.827, 9.923], [0.133, 14.152, 6.553], [8.536, 0.351, 11.925], [6.984, 3.913, 12.213], [3.532, 12.968, 9.758], [5.78, 7.798, 7.108], [9.964, 1.208, 1.632], [13.467, 5.111, 5.325], [1.947, 8.8, 8.135], [2.047, 0.26, 3.649], [7.256, 4.435, 8.36], [4.917, 9.654, 14.57], [13.843, 1.772, 1.138], [11.826, 14.367, 4.28], [3.509, 10.202, 1.909], [0.415, 8.096, 4.335], [5.512, 0.361, 12.423], [6.502, 11.346, 7.241], [1.392, 10.72, 4.584], [5.005, 1.888, 6.046], [9.943, 3.164, 5.496], [13.855, 13.536, 2.492], [3.064, 2.717, 0.463], [6.109, 10.705, 4.552], [7.608, 5.628, 4.163], [10.146, 7.946, 2.66], [5.559, 14.755, 1.739], [7.257, 3.191, 2.899], [6.043, 1.712, 14.841], [8.634, 13.242, 14.42]]}}, "structure_relaxed_by_dft": {"cubic_cell_side_angstrom": 15.268, "positions_angstrom": {"As": [[10.503, 13.367, 2.898], [10.389, 9.682, 8.666], [11.567, 8.075, 10.155], [1.757, 7.186, 6.541], [8.091, 9.784, 9.775], [13.624, 3.531, 13.617], [14.375, 2.213, 5.819], [4.521, 2.448, 9.325], [3.123, 10.773, 6.634], [0.983, 3.748, 8.768], [12.297, 1.441, 13.74], [8.084, 7.357, 9.541], [4.418, 9.036, 5.384], [2.176, 0.868, 6.924], [3.366, 4.607, 8.802], [10.017, 2.368, 13.818], [9.676, 7.006, 11.399], [0.624, 0.72, 14.811], [10.956, 14.507, 0.672], [1.351, 3.187, 6.391], [12.87, 12.046, 6.211]], "Sb": [[4.401, 2.807, 12.002], [5.523, 5.319, 6.567], [11.924, 4.812, 7.689], [9.9, 9.527, 0.396], [4.328, 1.872, 3.114], [3.443, 13.897, 14.605], [12.315, 12.875, 11.807], [5.018, 5.197, 1.503], [11.895, 8.781, 5.406], [12.444, 13.909, 8.113], [12.433, 6.818, 1.788]], "Te": [[10.428, 4.416, 10.54], [13.286, 9.847, 7.725], [0.99, 3.447, 2.321], [4.378, 10.224, 10.78], [13.694, 11.008, 2.695], [13.256, 2.299, 8.16], [1.089, 7.51, 0.521], [14.908, 9.019, 11.845], [8.405, 14.648, 3.952], [8.535, 1.972, 7.652], [14.824, 13.612, 14.269], [9.798, 14.821, 6.431], [2.24, 0.928, 9.547], [1.648, 13.583, 12.305], [14.835, 6.821, 13.557], [0.217, 1.992, 12.52], [6.109, 14.023, 9.897], [6.184, 7.528, 2.877], [11.996, 0.566, 11.247], [3.571, 13.607, 4.123], [1.787, 12.014, 0.702], [8.785, 5.079, 0.557], [3.592, 6.744, 14.835], [3.334, 4.759, 3.724], [3.146, 5.713, 11.206], [4.572, 14.281, 6.674], [8.916, 9.868, 12.252], [11.152, 5.966, 14.686], [11.964, 4.391, 3.165], [5.641, 12.35, 13.754], [15.197, 6.171, 8.187], [2.701, 9.695, 12.857], [8.302, 11.55, 1.525], [9.877, 7.511, 7.112], [10.457, 11.232, 5.555], [12.06, 9.679, 12.199], [13.099, 4.832, 11.283], [12.613, 10.382, 0.207], [7.011, 6.128, 13.693], [5.553, 7.183, 11.201], [10.369, 12.677, 9.747], [14.433, 12.87, 9.939], [15.211, 14.83, 6.477], [9.266, 0.407, 12.089], [7.086, 3.667, 12.41], [3.611, 12.888, 9.977], [5.6, 7.98, 7.481], [9.697, 1.519, 1.005], [13.678, 5.147, 5.284], [1.757, 9.207, 8.168], [1.8, 0.745, 3.502], [6.995, 4.317, 8.773], [4.987, 9.792, 14.71], [14.116, 1.831, 1.108], [12.314, 14.755, 4.337], [3.743, 10.353, 1.901], [0.509, 8.204, 4.416], [5.895, 0.229, 12.454], [6.588, 12.181, 7.002], [1.501, 10.847, 4.545], [5.962, 1.522, 5.461], [9.997, 3.581, 5.922], [14.168, 13.737, 2.458], [3.538, 2.716, 0.233], [6.237, 10.836, 4.662], [7.698, 5.8, 4.52], [10.1, 8.055, 2.79], [5.626, 14.846, 1.753], [7.399, 3.204, 3.471], [6.211, 1.678, 15.158], [8.972, 13.284, 14.673]]}}, "run_times": ["melt and quench on a learned NEP in LAMMPS, and an anneal on PET-MAD-S 1.6, 6 runs (97 to 103 atoms): 638 to 1,300 s each on 4 vCPUs (AMD EPYC, Intel Xeon).", "r²SCAN+rVV10 relaxation in VASP, 6 runs (97 to 103 atoms): 1,471 to 3,612 s each on 16 vCPUs (AMD EPYC, Intel Xeon).", "a step, with no result, 4 runs: 91 to 5,357 s each on 16 vCPUs (AMD EPYC, Intel Xeon).", "r²SCAN+rVV10 elastic constants in VASP, 6 runs (97 to 103 atoms): 1,105 to 2,455 s each on 16 vCPUs (AMD EPYC, Intel Xeon).", "HSE06 levels in VASP, 4 runs (97 to 103 atoms): 236 to 299 s each on 16 vCPUs (AMD EPYC, Intel Xeon).", "r²SCAN optical spectrum in VASP, 4 runs (97 to 103 atoms): 757 to 1,193 s each on 16 vCPUs (AMD EPYC)."]}